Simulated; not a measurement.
{"film": "amorphous InGaZnO₄ (cooled at 270 K/ps)", "defect": "an oxygen vacancy", "series": "Oxygen vacancies in amorphous InGaZnO₄ (cooled at 270 K/ps), from site to site", "method": "Plane-wave PAW DFT in our DFT code, at the one k-point (¼, ¼, ¼) and at the film's own fixed lattice. r²SCAN found the structures, with the middle of a smooth cutoff at 330 eV in the searches and then at 540 eV. HSE06, DD-PBE0 and HISS are single points at those structures, at 510 eV. DD-PBE0 has 1/ε∞ = 0.279 of exact exchange, by the film's calculated ε∞, and HISS is a double range-separated hybrid. An even number of electrons was relaxed without spin, and then tested for a lower magnetic state in r²SCAN, but in the hybrids only at saddles with a narrow gap. \"HSE06, relaxed\" is no single point, but has each structure converged again in HSE06. At each charge DFT relaxed starting structures about the site, and for a full shell that stayed there a learned potential proposed more. The lowest form at the site was taken, which needn't be the lowest in the cell. Where hops were searched, it then settled, step by step, into any lower minimum that it reaches with its electrons kept, either over less than 0.2 eV or, if that minimum is no hop away, by a way no higher than its lowest hop. Values are for the settled form unless they say otherwise. A vacancy lies at that O site of the perfect film which is left over when all O are matched to those by the least movement, so it can move while trapped electrons stay on some of the same metals. An ionised one often settles at another site, and its main level then includes that move. Annealing, which wasn't done, would let an ionised one find lower sites and the glass close up further about it, and so raise its levels. A formation energy has the Fermi level at the conduction edge, counts O from ½O₂ and H from ½H₂ at rest, and has Kumagai and Oba's correction for a charge's images. A level (q/q′) is the Fermi level at which those charges tie. Levels are counted from the same method's conduction edge in the perfect cell, with its atoms at rest, so a negative one is in the gap and a positive one in the band. That edge is at Γ, from a 2×2×2 mesh. Electrons that spread over more than a quarter of the atoms are the band's, and give no value. Atoms' shares and charges, lengths and harmonic wavenumbers are r²SCAN's. A free energy adds the ideal gas and three modes for each atom that comes or goes, and no other change in the film's vibrations or edges. To see whether the glass itself had relaxed, each full shell's form was undone, with any missing O put back in the best of up to 25 holes. A form one hop away wasn't, and may include such a gain. It's the end of one of the lowest few hops, and others may end lower. In, Ga and Zn count as bonded to O within 2.65, 2.35 and 2.5 Å, and to H within 2.45, 2.2 and 2.25. A bond to O is broken or made if it passes that by 0.15 Å on both sides. Coordinates are in Å from the O, the vacant site, the H or the middle of two H.", "film's_making": "The film is modelled by 8 cubic, periodic and stoichiometric cells of 168 atoms, with no surface and no hydrogen of their own. A learned potential cooled each from a melt, at 270 K/ps from 1,900 to 700 K, at no pressure. r²SCAN relaxed the cells to zero pressure, though a cube keeps a shear stress of about 1 GPa, and aged them: it put a vacancy (neutral, and +2) or a proton at each O, or a hydride beside each metal atom, relaxed, undid that and relaxed again, and kept any form that was over 0.04 eV lower with no O–O or metal–metal bond. A wider search can still find lower ones. A sputtered or ALD film isn't made so, and its structure may differ.", "known_errors": "At 34 sites r²SCAN's search was repeated with twice the effort and another seed. Of their 60 forms, 49 kept their energy within 0.05 eV. Seven came out lower, by up to 0.4 eV (about 30% of r²SCAN's gap), and four higher, by up to 0.75. Forms in five compositions were relaxed again in cells eight times as large, in r²SCAN at the lower cutoff and with no new search. Some bare vacancies then gave their electrons to the band, and fell by 0.4 to 1.5 eV (30% of r²SCAN's gap or more), so the small cell can hold forms that a film wouldn't. They were all three neutral ones whose filled level lay within 0.3 eV of the conduction edge, three of 13 from there to 0.7, and seven of nine at +1 within 0.6, but none of 13 deeper forms. With electrons kept at the defect, 39 levels moved by 0.05 eV (root mean square; 4% of that gap), and 81 formation energies by 0.06, but 20 others, in which more than five atoms move over 0.5 Å, by 0.18 (15%). At the same structures, 16 r²SCAN levels differed in VASP by 0.04 eV, and 40 formation energies by 0.07 (root mean squares; 3 and 5% of the gap). From each method's conduction edge, 29 levels lay on average 0.57 eV higher in r²SCAN than in the RPA with G₀W₀'s edge, and 0.40 higher in HSE06 (19 and 14% of G₀W₀'s gap). DD-PBE0's and HISS's differed from the RPA's by 2 and 5% of it (root mean squares), though their gaps are 17% wider. Where the ionised vacancy barely stays at its site, how far it settles depends on the search. ", "lab_check": "We found no measured thermodynamic level or formation energy of this defect in an amorphous film, so those and their trends with composition are unchecked. In crystalline ZnO, each method makes the vacancy deep, with no stable +1 charge, as is observed. Its filled level's depth there was 32% (1.0 eV) less than its absorption peak's energy in HSE06, which misses our bar of 0.8 eV, and 9 to 11% less in DD-PBE0 and HISS. With no bar set, 53 neutral vacancies' filled levels in amorphous InGaZnO₄ were compared with the mean optical depths of states in two sorts of transistor, which were put down to vacancies only by comparison with DFT. On average HSE06's were 17 and 31% too shallow, DD-PBE0's 36 and 13% too deep, and HISS's within 15%. HSE06's gap of amorphous InGaZnO₄ is 21% under measured ones, and DD-PBE0's and HISS's are 8 to 9% over.", "cell": {"atoms": "In24 Ga24 Zn24 O96", "side_Å": 13.05, "film's_density_g/cm³": 5.75}, "site": "cell 2, site 146 (InGaZn2), an O that was chosen at random, apart from its cell's others", "that_O_in_the_perfect_film": {"its_metals_(and_how_many_O_each_has)": "Ga at 1.84 Å (4 O), Zn at 1.98 Å (4 O), Zn at 2.15 Å (4 O), In at 2.20 Å (5 O)", "Bader_charge_e": -1.29, "electron's_potential_energy_over_the_mean_at_O_eV": -0.36, "atoms_within_3.5_Å_xyz": "O 0.00 0.00 0.00; Ga -1.14 0.29 1.42; Zn -1.02 -0.81 -1.49; Zn 1.98 -0.84 0.04; In 0.83 1.72 -1.09; O -1.31 1.18 -1.99; O 2.36 0.40 -1.39; O -2.79 0.47 0.47; O -1.28 -1.25 2.34; O 2.44 -0.19 1.73; O 1.31 2.73 0.70; O -1.37 1.82 2.44; Ga -2.71 1.75 -0.89; O 2.04 -2.57 -0.71; O -2.13 -2.36 -1.43"}, "cell's_gap_eV": {"r²SCAN": 1.41, "HSE06": 2.52, "DD-PBE0": 3.5, "HISS": 3.42, "HSE06, relaxed": 2.54}, "calculated_static_permittivity_in_the_correction": 12.3, "charges": [{"charge": "+2", "starting_structures": "25, of which 2 went to another place or bonding", "has_settled_at_another_O_site": {"its_metals_(and_how_many_O_each_has)": "In at 2.06 Å (6 O), In at 2.11 Å (5 O), In at 2.13 Å (6 O)", "Bader_charge_e": -1.3, "electron's_potential_energy_over_the_mean_at_O_eV": 0.62}, "from_the_chosen_site_Å": 3.11, "film's_change": {"furthest_move": "O by 3.10 Å", "move_over_0.5_Å": "11 O, 4 Zn, 2 In and 2 Ga", "bonds_broken": "7 In–O, 1 Ga–O and 2 Zn–O", "bonds_made": "3 In–O, 3 Ga–O and 4 Zn–O"}, "atoms_within_3.5_Å_xyz": "O -0.22 -0.13 1.92; In 1.54 -0.99 1.34; O -0.49 0.78 -2.23; In 0.27 2.24 -1.06; In -0.47 -1.27 -2.39; O 1.29 -1.97 -1.52; O -0.07 2.78 0.87; O -1.30 -2.67 -0.87; O 2.22 1.04 2.06; In 0.27 1.81 2.68; O 3.26 -0.58 0.08; O 2.47 2.23 -0.79; O 1.09 -3.01 1.25; O -2.83 -1.03 1.74; Ga -2.45 -2.43 0.57", "formation_energy_eV": {"r²SCAN": 3.42, "HSE06": 3.79, "DD-PBE0": 4.74, "HISS": 5.17, "HSE06, relaxed": 3.84}, "of_which_the_images'_correction_in_r²SCAN_eV": 0.31, "formation_energy_at_the_chosen_site,_before_it_settles_eV": {"r²SCAN": 4.24, "HSE06": 4.63, "DD-PBE0": 5.58, "HISS": 6.0, "HSE06, relaxed": 4.67}}, {"charge": "+1", "starting_structures": "3, of which 1 gave electrons to the conduction band", "trapped_electrons": {"of_the_highest_filled_level": "Ga with 3 O has 32% (and gains 0.52 e), In with 4 O has 7% (and gains 0.14 e)", "closest_of_those_metals": "Ga–In at 3.44 Å, against 3.49 in the perfect film"}, "film's_change": {"furthest_move": "Zn by 0.53 Å", "move_over_0.5_Å": "1 Zn", "bonds_broken": "1 Zn–O", "bonds_made": "1 Zn–O"}, "trapped_electrons'_Kohn–Sham_level_eV": {"r²SCAN": -0.99, "HSE06": -1.59, "DD-PBE0": -2.49, "HISS": -2.19, "HSE06, relaxed": -1.57}, "formation_energy_eV": {"r²SCAN": 4.63, "HSE06": 4.77, "DD-PBE0": 5.27, "HISS": 5.61, "HSE06, relaxed": 4.8}, "of_which_the_images'_correction_in_r²SCAN_eV": 0.14}, {"charge": "0", "starting_structures": "31, of which 9 gave electrons to the conduction band", "trapped_electrons": {"of_the_highest_filled_level": "Ga with 3 O has 22% (and gains 0.70 e), In with 4 O has 14% (and gains 0.44 e)", "closest_of_those_metals": "Ga–In at 2.76 Å, against 3.49 in the perfect film"}, "film's_change": {"furthest_move": "Zn by 0.57 Å", "move_over_0.5_Å": "2 Zn and 1 In", "bonds_broken": "1 Zn–O", "bonds_made": "1 Zn–O"}, "atoms_within_3.5_Å_xyz": "Ga -1.01 0.44 1.28; In 0.61 1.56 -0.66; Zn -1.42 -0.77 -1.89; Zn 2.42 -0.91 0.02; O 2.27 0.44 -1.30; O -1.46 1.11 -1.99; O -1.16 -1.12 2.25; O -2.78 0.43 0.45; O 2.46 -0.20 1.72; O 1.35 2.80 0.90; Ga -2.81 1.73 -0.86; O -1.48 1.84 2.51; O 2.19 -2.58 -0.77", "trapped_electrons'_Kohn–Sham_level_eV": {"r²SCAN": -1.0, "HSE06": -1.67, "DD-PBE0": -2.56, "HISS": -2.24, "HSE06, relaxed": -1.72}, "formation_energy_eV": {"r²SCAN": 4.0, "HSE06": 3.84, "DD-PBE0": 3.91, "HISS": 4.32, "HSE06, relaxed": 3.83}, "a_lower_form_one_hop_away": {"hop": "the vacancy moves", "barrier_in_r²SCAN_eV": 1.08, "formation_energy_eV": {"r²SCAN": 3.46, "HSE06": 3.38, "DD-PBE0": 3.49, "HISS": 4.04, "HSE06, relaxed": 3.33}}}], "level_(+2/0)_from_the_conduction_edge_eV": {"r²SCAN": 0.29, "HSE06": 0.03, "DD-PBE0": -0.41, "HISS": -0.43, "HSE06, relaxed": 0.0}, "that_level_with_the_lower_forms_one_hop_away_eV": {"r²SCAN": 0.02, "HSE06": -0.2, "DD-PBE0": -0.62, "HISS": -0.56, "HSE06, relaxed": -0.25}, "stable_charge_at_the_conduction_edge,_before_any_hop": {"r²SCAN": "+2", "HSE06": "+2", "DD-PBE0": "0", "HISS": "0", "HSE06, relaxed": "0"}, "those_methods_agree_on_it": false, "levels_with_every_charge_at_the_chosen_site_eV": {"(+2/0)": {"r²SCAN": -0.12, "HSE06": -0.4, "DD-PBE0": -0.83, "HISS": -0.84, "HSE06, relaxed": -0.42}, "(+2/+1)": {"r²SCAN": 0.39, "HSE06": 0.14, "DD-PBE0": -0.31, "HISS": -0.39, "HSE06, relaxed": 0.14}, "(+1/0)": {"r²SCAN": -0.62, "HSE06": -0.93, "DD-PBE0": -1.35, "HISS": -1.29, "HSE06, relaxed": -0.97}}, "correlation_energy_U_there,_the_second_electron's_level_less_the_first's_eV": {"r²SCAN": -1.01, "HSE06": -1.08, "DD-PBE0": -1.04, "HISS": -0.9, "HSE06, relaxed": -1.11}, "notes": ["In HSE06, the other charge is the stable one after that hop."], "note_on_the_runs": "A run of rough relaxations has up to four, with the time of all and the steps of the longest.", "run_times": ["rough r²SCAN relaxations of a search, in our DFT code, 27 runs (167 to 168 atoms): 31 to 573 s each on 8 vCPUs (AMD EPYC).", "relaxations with a learned potential, and not DFT, 2 runs (167 atoms): 4 to 6 s each on one shared H100.", "r²SCAN relaxation and single point, in our DFT code, 7 runs (167 to 168 atoms): 167 to 525 s each on 8 vCPUs (AMD EPYC).", "single points in HSE06, DD-PBE0, HISS, with the search for lower states, in our DFT code, 5 runs (167 to 168 atoms): 38 to 92 s each on one H200.", "HSE06 relaxation and single point, in our DFT code, 5 runs (167 to 168 atoms): 21 to 44 s each on one H200.", "rough r²SCAN relaxations of a search, in our DFT code (167 atoms): 212 s on 4 vCPUs (AMD EPYC).", "the molecule O₂ in each method, in our DFT code (2 atoms): 69 s on one H200.", "r²SCAN force constants by finite differences, in our DFT code (168 atoms): 221 s on 8 vCPUs (AMD EPYC).", "single points in r²SCAN, HSE06, DD-PBE0, HISS, with the search for lower states, in our DFT code (168 atoms): 123 s on one H200.", "single points in HSE06, with the search for lower states, in our DFT code (168 atoms): 35 s on one H200."]}